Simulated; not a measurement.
{"formula": "SrHPO3·H2O", "space_group": "P2_1/c", "property": "band gap", "method": {"name": "HSE06, without phonons or spin–orbit coupling, but for the values that name the coupling", "program": "dft"}, "notes": ["Coordinates of k are in the reciprocal axes of the conventional cell."], "values": {"band_gap_eV": 7.65, "gap_type": "indirect", "valence_top_at": "zone-boundary point k = (0.5, 0, 0)", "conduction_bottom_at": "Γ", "least_direct_gap_eV": 7.68, "least_direct_gap_at": "Γ", "band_gap_with_spin_orbit_eV": 7.65}, "structure": {"cell": {"a": 7.387, "b": 7.031, "c": 8.178, "beta": 107.97}, "sites": [["Sr", "4e", 0.1284, 0.1464, 0.3414], ["H", "4e", 0.3052, 0.0476, 0.7242], ["H", "4e", 0.4001, 0.7453, 0.5005], ["H", "4e", 0.4942, 0.1233, 0.7022], ["P", "4e", 0.2302, 0.6599, 0.5069], ["O", "4e", 0.0725, 0.6891, 0.9564], ["O", "4e", 0.1818, -0.0017, 0.8716], ["O", "4e", 0.269, 0.5905, 0.6904], ["O", "4e", 0.3546, 0.1319, 0.6522]], "relaxed_in": "r²SCAN+rVV10", "starting_structure": "a measured one from the Crystallography Open Database"}, "ground_state": {"method": "r²SCAN+rVV10", "program": "dft", "energy_above_hull_meV_per_atom": 28, "band_gap_eV": 6.44, "magnetic_order": "none"}, "notes_on_the_results": {"notes": ["Spin–orbit coupling doesn't change the gap in r²SCAN on this structure, and so is taken not to change HSE06's."], "on_the_method": {"known_error": "In our tests on 19 crystals other than halides to which it gave over 6 eV, HSE06 missed the measured gap, mostly an edge of absorption, by 0.65 eV on average, and was usually too narrow."}}, "run_times": {"this_property": ["HSE06 single point with band energies (36 atoms, 18 k-points, bands at 6 k-points): 38 s on 16 vCPUs (AMD EPYC).", "r²SCAN single point (36 atoms, 24 k-points): 14 s on 4 vCPUs (AMD EPYC).", "r²SCAN single point (36 atoms, 96 k-points): 11 s on 16 vCPUs (AMD EPYC).", "r²SCAN single point with band energies, 2 runs (36 atoms, 24 k-points): 10 s (bands at 20 k-points) and 16 s (bands at 85 k-points) on 16 vCPUs (AMD EPYC).", "r²SCAN+SOC single point with band energies (36 atoms, 24 k-points, with a search for the band edges over many further k-points): 28 s on 16 vCPUs (AMD EPYC).", "Together these used 28 vCPU-minutes.", "Of these, the runs added for a study of the band edges with spin–orbit coupling (methods run: r²SCAN, r²SCAN+SOC) used 18 vCPU-minutes.", "A calculation may also rest on runs that weren't added for it."]}}